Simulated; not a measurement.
{"formula": "TiNi14Si", "space_group": "P4/mmm", "property": "Bader charges", "method": {"name": "r²SCAN, with Bader's analysis of the density", "program": "our DFT code", "known_error": "In our tests on over 100 crystals, our DFT code's and VASP's mean charges of an element differed by 0.01 e in the median, and by about 0.3 e at most, in perchlorates, where our DFT code's match a calculation with all the electrons."}, "notes": ["Sites are numbered by element in the order of the structure's list, and are given only where an element's atoms differ by 0.05 e or more.", "A Bader charge is not an oxidation state: in a salt it's usually smaller, and in an alloy it also counts how the atoms share the space.", "Our own script averages the atoms' charges, and gives any maximum of the density on a bond between two like atoms of a non-metal or metalloid to those atoms.", "Electrons between the atoms, as in an electride, count as an atom's unless the density has a maximum there.", "The remaining notes are on the crystal's structure and ground state.", "r²SCAN can give a metal moments that are too large, or that the real one lacks, and can choose the wrong order."], "structure": {"cell": {"a": 4.953, "c": 6.997}, "sites": [["Ti", "1a", 0, 0, 0], ["Ni", "1b", 0, 0, 0.5], ["Ni", "1d", 0.5, 0.5, 0.5], ["Ni", "2e", 0, 0.5, 0.5], ["Ni", "2f", 0, 0.5, 0], ["Ni", "8r", 0.2533, 0.2533, 0.2523], ["Si", "1c", 0.5, 0.5, 0]], "relaxed_in": "r²SCAN", "starting_structure": "a calculated one from the Alexandria database"}, "values": {"mean_charges_e": {"Ti": 1.42, "Ni": -0.13, "Si": 0.4}, "charges_of_unlike_sites_e": {"Ni1": 0.04, "Ni2": -0.01, "Ni3": -0.01, "Ni4": -0.28, "Ni5": -0.16}, "mean_basin_volumes_Å3": {"Ti": 8.6, "Ni": 10.8, "Si": 11.1}}, "ground_state": {"method": "r²SCAN", "program": "our DFT code", "energy_above_hull_meV_per_atom": 49, "magnetic_order": "ferromagnetic"}, "run_times": {"this_property": ["Our DFT code, r²SCAN single point with Bader charges (16 atoms, 1,200 k-points, spin-polarised): 2.9 min on 16 vCPUs (Intel Xeon)."]}}